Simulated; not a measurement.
{"formula": "Sb2Se3", "space_group": "Pnma", "property": "electronic permittivity and Born charges", "method": {"name": "HSE06 perturbation theory, with the ions held, on the structure from r²SCAN+rVV10", "program": "dft", "known_error": "In our tests of HSE06 on 19 crystals without moments, the electronic permittivity was typically 2% from the measured one, and at worst 35% too low."}, "notes": ["The structure's stability wasn't tested in HSE06.", "The values leave out spin–orbit coupling.", "The remaining notes are on the crystal's structure and ground state.", "A crystal with this formula and space group has been made, but this one began from another, predicted structure, and needn't have the same arrangement of atoms."], "caution": "Some of these results are doubtful; see the notes after them.", "values": {"electronic_permittivity": null, "refractive_index": null, "principal_refractive_indices": null, "birefringence": null, "reflectance_below_the_gap": null, "electronic_polarisability_Å3_per_formula_unit": null, "electronic_permittivity_tensor": null, "born_charges_e": null}, "structure": {"cell": {"a": 12.352, "b": 3.83, "c": 12.606}, "sites": [["Sb", "4c", 0.0253, 0.25, 0.2429], ["Sb", "4c", 0.2585, 0.25, 0.0665], ["Se", "4c", 0.3853, 0.25, 0.5311], ["Se", "4c", 0.2333, 0.25, 0.2709], ["Se", "4c", 0.5165, 0.25, 0.8826]], "relaxed_in": "r²SCAN+rVV10", "starting_structure": "a calculated one from the Alexandria database"}, "ground_state": {"method": "r²SCAN+rVV10", "program": "dft", "energy_above_hull_meV_per_atom": 68, "magnetic_order": "none"}, "notes_on_the_results": {"notes": ["The numbers that follow are only as calculated, and are too unsure to count as results. The response to a field didn't converge with the k-points of our usual mesh, and no finer one was run.", "Electronic permittivity ε∞, with the ions held: 9.02 along a, 10.04 along b and 7.22 along c, with a mean of 8.76. Well below the gap and above the vibrations, the mean gives a refractive index of 2.959, and the birefringence is 0.482.", "Born charges in e, as means over directions: Sb1 +2.87 (principal values +1.02, +3.78 and +3.81), Sb2 +2.74 (principal values +1.70, +2.92 and +3.61), Se1 −2.07 (principal values −3.42, −1.87 and −0.92), Se2 −1.46 (principal values −2.72, −1.12 and −0.54), Se3 −2.08 (principal values −3.44, −2.43 and −0.39).", "Where the gap without exact exchange is narrow or closed, as it is here, HSE06's electronic permittivity can be far off.", "The remaining notes are on the crystal's structure and ground state.", "The crystal's relaxation moved far from the starting structure.", "The crystal lies 68 meV per atom above another structure of this formula, a measured one (COD 1537807) in space group Pnma too but with its atoms arranged differently.", "In r²SCAN+rVV10, a gap as narrow as this crystal's is often half the real one, or less."]}, "run_times": {"this_property": ["HSE06 single point (20 atoms, 12 k-points): 46 s on 16 vCPUs (Intel Xeon).", "HSE06 DFPT permittivity and Born charges with their ground state (20 atoms, 12 k-points): 29 min on 32 vCPUs (Intel Xeon).", "Together these used 16 vCPU-hours."]}}